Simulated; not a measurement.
{"formula": "Y2Mn2O7", "space_group": "Fd-3m", "property": "orbital make-up of the electronic states", "method": {"name": "r²SCAN+U (U = 1.7 eV on Mn), with Löwdin's projections of the states", "program": "our DFT code", "known_error": "In our tests on eleven compounds of Cr to Ni, VASP's U, which acts on other orbitals than our DFT code's, gave the d states 1 to 9 points more of the valence edge, in one made the lowest empty state another band's, and moved the d states' centre up by up to 0.4 eV and the anion's p down by up to 0.6 in the five where those were compared, while another choice of orbitals often changes a share by 10 to 60% of itself."}, "notes": ["Our DFT code projects the states on free atoms' orbitals, made orthogonal by Löwdin's method, and our own script averages over energy, so counts and shares are approximate.", "A shell's centre is the mean energy of the middle 80% of its filled states, over all its element's atoms, and its marks are the means around their 10% and 90% points. Its count includes its share of the bonds, so a formally empty shell has one too.", "What a shell has below the lowest energy that is counted, as in the 2s bands of N, O and F, is left out, so its count can be short.", "Energies are from the valence-band top, and states are counted down to −12 eV. A shell may have gaps between its marks, so its centre is a mean and needn't be a level. Weight in a distant band can pull a mark far out, and the centre too.", "The U lowers the filled states of the shell that it acts on and raises the empty ones, so these figures depend on its size.", "The shares of the highest filled and the lowest empty state are means over any states that are degenerate with them. Those within 0.3 eV can differ, since a flatter band nearby can outweigh that state.", "The rest of the states lies in shells that aren't named, such as most elements' outer s, or in no orbital, as between the atoms. Most metals' empty p shells aren't projected on, so their neighbours' counts and shares take in part of that weight.", "The d shell of Y is wide enough to take in part of the neighbours' states, so its weight in the filled states can be too high.", "The remaining notes are on the crystal's structure and ground state.", "In our tests on oxides, the gap in r²SCAN with a U missed measured ones by 0.5 eV on average, and was about as often too wide as too narrow.", "r²SCAN+U can choose the wrong magnetic order, or give one to a crystal that really has none."], "values": {"filled_shells": {"Y 4d": {"electrons_per_atom": 1.1, "centre_eV": -2.88, "lower_mark_eV": -4.5, "upper_mark_eV": -0.9}, "Mn 3d": {"electrons_per_atom": 4.7, "centre_eV": -3.59, "lower_mark_eV": -5.3, "upper_mark_eV": -1.0}, "O 2p": {"electrons_per_atom": 4.9, "centre_eV": -2.32, "lower_mark_eV": -4.6, "upper_mark_eV": -0.5}}, "shares_within_0.3_eV_of_the_valence_band_top_percent": {"O 2p": 89, "Mn 3d": 7, "Y 4d": 2, "the rest": 2}, "shares_within_0.3_eV_of_the_conduction_band_bottom_percent": {"Mn 3d": 57, "O 2p": 28, "Y 4d": 7, "the rest": 9}, "shares_of_the_highest_filled_state_percent": {"O 2p": 96, "Y 4d": 2, "the rest": 1}, "shares_of_the_lowest_empty_state_percent": {"Mn 3d": 59, "O 2p": 22, "Y 4d": 9, "the rest": 10}, "other_spins_edge_below_the_valence_band_top_eV": 0.01, "other_spins_edge_above_the_conduction_band_bottom_eV": 1.32, "top_and_bottom_have_opposite_spins": true}, "structure": {"origin_choice": 2, "cell": {"a": 9.914}, "sites": [["Y", "16c", 0, 0, 0], ["Mn", "16d", 0.5, 0.5, 0.5], ["O", "8a", 0.125, 0.125, 0.125], ["O", "48f", 0.4219, 0.125, 0.125]], "relaxed_in": "r²SCAN+U (U = 1.7 eV on Mn)", "starting_structure": "a measured one from the Crystallography Open Database"}, "ground_state": {"method": "r²SCAN+U", "program": "our DFT code", "energy_above_hull_meV_per_atom": 0, "magnetic_order": "ferromagnetic"}, "run_times": {"this_property": ["Our DFT code, r²SCAN+U single point with density of states (22 atoms, 5×5×5 k-mesh, 10×10×10 k-mesh for the density of states, spin-polarised): 25 s on 16 vCPUs (AMD EPYC)."]}}